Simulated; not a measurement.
{"formula": "Na3LaMn3O3(AsO4)3", "space_group": "P6_3/m", "property": "Bader charges", "method": {"name": "r²SCAN+U (U = 1.7 eV on Mn), with Bader's analysis of the density", "program": "our DFT code", "known_error": "In our tests on over 100 crystals, our DFT code's and VASP's mean charges of an element differed by 0.01 e in the median, and by about 0.3 e at most, in perchlorates, where our DFT code's match a calculation with all the electrons."}, "notes": ["Sites are numbered by element in the order of the structure's list, and are given only where an element's atoms differ by 0.05 e or more.", "A Bader charge is not an oxidation state: in a salt it's usually smaller, and in an alloy it also counts how the atoms share the space.", "Our own script averages the atoms' charges, and gives any maximum of the density on a bond between two like atoms of a non-metal or metalloid to those atoms.", "The remaining notes are on the crystal's structure and ground state.", "In our tests on oxides, the gap in r²SCAN with a U missed measured ones by 0.5 eV on average, and was about as often too wide as too narrow.", "r²SCAN+U can choose the wrong magnetic order, or give one to a crystal that really has none."], "structure": {"cell": {"a": 11.192, "c": 6.071}, "sites": [["Na", "6h", 0.0981, 0.2591, 0.25], ["La", "2c", "1/3", "2/3", 0.25], ["Mn", "6g", 0.5, 0, 0], ["As", "6h", 0.395, 0.2137, 0.25], ["O", "6h", 0.0846, 0.611, 0.25], ["O", "6h", 0.2257, 0.1506, 0.25], ["O", "6h", 0.4192, 0.0764, 0.25], ["O", "12i", 0.1678, 0.4767, 0.5215]], "relaxed_in": "r²SCAN+U (U = 1.7 eV on Mn)", "starting_structure": "a measured one from the Crystallography Open Database"}, "values": {"mean_charges_e": {"Na": 0.9, "La": 2.29, "Mn": 1.86, "As": 2.81, "O": -1.27}, "charges_of_unlike_sites_e": {"O1": -1.2, "O2": -1.28, "O3": -1.31, "O4": -1.27}, "mean_basin_volumes_Å3": {"Na": 9.5, "La": 17.8, "Mn": 7.8, "As": 7.7, "O": 15.4}}, "ground_state": {"method": "r²SCAN+U", "program": "our DFT code", "energy_above_hull_meV_per_atom": 0, "magnetic_order": "ferromagnetic"}, "run_times": {"this_property": ["Our DFT code, r²SCAN+U single point with Bader charges (50 atoms, 96 k-points, spin-polarised): 83 s on 16 vCPUs (AMD EPYC)."]}}